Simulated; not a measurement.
{"formula": "Ta2NbFe8Ga", "space_group": "P3m1", "property": "orbital make-up of the electronic states", "method": {"name": "r²SCAN, with Löwdin's projections of the states", "program": "our DFT code", "known_error": "In our tests on 61 crystals, our DFT code and VASP agreed within 0.05 eV on a centre and 1 point on a share nine times in ten, but another choice of orbitals often changes a share by 10 to 60% of itself, and typically moves a centre by 0.1 eV, or by 0.3 for an early metal's d and 0.7 for a metal's p."}, "notes": ["Our DFT code projects the states on free atoms' orbitals, made orthogonal by Löwdin's method, and our own script averages over energy, so counts and shares are approximate.", "A shell's centre is the mean energy of the middle 80% of its filled states, over all its element's atoms, and its marks are the means around their 10% and 90% points. Its count includes its share of the bonds, so a formally empty shell has one too.", "Energies are from the Fermi level, and states are counted down to −12 eV, or −17 for Ta 5d, Nb 4d, Ga 4s and Ga 4p. A shell may have gaps between its marks, so its centre is a mean and needn't be a level. Weight in a distant band can pull a mark far out, and the centre too.", "Densities of states are of both spins, and are converged to about 5%, except beside narrow peaks and in dips. Those at the Fermi level are averaged over about 0.1 eV, so beside a steep edge they take in its tail.", "The rest of the states lies in shells that aren't named, such as most elements' outer s, or in no orbital, as between the atoms. Most metals' empty p shells aren't projected on, so their neighbours' counts and shares take in part of that weight.", "These states are calculated without spin–orbit coupling, which would split Ta 5d.", "The remaining notes are on the crystal's structure and ground state.", "r²SCAN puts the magnetic metals Cr, Fe and Co too low in energy beside many of their compounds, so one that has been made can seem unstable, most of all where that element is among its competing phases.", "r²SCAN can give a metal moments that are too large, or that the real one lacks, and can choose the wrong order."], "caution": "The crystal's structure or ground state is in some doubt; see the notes after the results.", "structure": {"cell": {"a": 4.836, "c": 7.85}, "sites": [["Ta", "1a", 0, 0, 0], ["Ta", "1b", "1/3", "2/3", 0.4901], ["Nb", "1a", 0, 0, 0.617], ["Fe", "1c", "2/3", "1/3", 0.0575], ["Fe", "1c", "2/3", "1/3", 0.5582], ["Fe", "3d", 0.4968, 0.5032, 0.8077], ["Fe", "3d", 0.8349, 0.1651, 0.3067], ["Ga", "1b", "1/3", "2/3", 0.1155]], "relaxed_in": "r²SCAN", "starting_structure": "a calculated one, made by putting other elements into a structure from the Materials Project or the Crystallography Open Database and relaxing it with the learned potential PET-OMat"}, "values": {"filled_shells": {"Ta 5d": {"electrons_per_atom": 4.1, "centre_eV": -2.67, "lower_mark_eV": -5.0, "upper_mark_eV": -0.7}, "Nb 4d": {"electrons_per_atom": 4.4, "centre_eV": -2.6, "lower_mark_eV": -4.9, "upper_mark_eV": -0.5}, "Fe 3d": {"electrons_per_atom": 6.8, "centre_eV": -2.61, "lower_mark_eV": -4.6, "upper_mark_eV": -0.9}, "Ga 4s": {"electrons_per_atom": 1.2, "centre_eV": -7.38, "lower_mark_eV": -9.2, "upper_mark_eV": -2.6}, "Ga 4p": {"electrons_per_atom": 2.7, "centre_eV": -3.8, "lower_mark_eV": -6.4, "upper_mark_eV": -1.1}}, "states_at_the_fermi_level_per_eV_per_atom": 0.66, "mean_states_per_eV_per_atom_in_ranges_from_the_fermi_level": {"−1.5 to 0 eV": 0.98, "−0.3 to 0 eV": 0.66, "0 to 0.3 eV": 0.79, "0 to 1.5 eV": 0.84}, "shares_at_the_fermi_level_percent": {"Fe 3d": 54, "Ta 5d": 19, "Nb 4d": 17, "Ga 4p": 3, "the rest": 8}, "states_at_the_fermi_level_per_eV_per_atom_of_its_element": {"Ta 5d": 0.75, "Nb 4d": 1.34, "Fe 3d": 0.53, "Ga 4s": 0.018, "Ga 4p": 0.23}}, "ground_state": {"method": "r²SCAN", "program": "our DFT code", "energy_above_hull_meV_per_atom": 76, "magnetic_order": "ferrimagnetic", "kind_of_order_is_decided_in_this_method": false}, "notes_on_the_results": {"notes": ["Within 1.5 eV of the Fermi level the density of states, per eV and atom and averaged over about 0.1 eV, is highest (1.54) at −1.40 eV. Within 1.5 eV of the Fermi level it is lowest (0.62) at −0.35 eV.", "The remaining notes are on the crystal's structure and ground state.", "The magnetic order is undecided, since the lowest states are too close to rank with confidence."]}, "run_times": {"this_property": ["Our DFT code, r²SCAN single point with density of states (12 atoms, 405 k-points, 2,304-point k-mesh for the density of states, spin-polarised): 1.8 min on 16 vCPUs (AMD EPYC)."]}}